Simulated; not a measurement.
{"material": "amorphous SiO₂/largely crystalline HfO₂ with an oxide layer of 75% Th and 25% Ge", "family": "dipole layers between amorphous silica and largely crystalline hafnia", "design": {"dopant": "Ge", "codopant": "Th", "share": 75}, "added_cations_1e14_per_cm2": {"Ge": 1.81, "Th": 5.44}, "method": "Learned potentials made this structure. NEP89 quenched the two films, and PET-MAD relaxed them, and then, with every mass set to 25 u, melted the middle of the stack at 5000 K, held it at 3200 K for 4.5 ps, cooled it to 1400 K in 9 ps and then to 100 K, and relaxed it. r²SCAN at 500 eV (PAW, Γ point, dipole correction) then relaxed it for up to 12 steps, towards 0.12 eV/Å. Atoms tagged 0 stayed where the potentials put them, and those tagged 2 moved as one body. The undoped stacks' and crystalline oxides' values were calculated beforehand in the DFT code, with the same PAW files. A threshold shift is the vacuum step of a blank, which is the same stack with a layer of HfO₂, less this stack's.", "check_against_measurements": "This method missed its check: for six elements, differences between mean shifts were 0.32 V off, where 0.25 was allowed and predicting no change gives 0.44. That supports a large change's direction, and not its size. The other quantities are unchecked. No measured shift was compared for Ge. No measured shift was compared for Th.", "limits": "There is no silicon channel, gate metal or fixed charge, and the layer was put at the interface by hand. The potentials have no explicit long-range electrostatics. PET-MAD's energies favour large dipoles more than r²SCAN's do, so it probably exaggerates differences between layers. The slab's free faces can set its gap. The melt's height is fixed by an assumed volume for each oxide, which the added thickness mostly repeats.", "note": "This is one small glass. Its step scatters from glass to glass by 0.6 to 1.2 V, depending on the layer, so only the mean of many is a prediction. A state's shares are as the DFT code divides it among the atoms, and another division would give other shares.", "zero_of_the_shifts": "The blank only adds HfO₂ to HfO₂, which should shift nothing, yet its vacuum step lies 0.26 ± 0.05 V from that of the stack with no layer, for an unknown cause. So the zero of these shifts is unsure by about that much, and those from the blank were mostly more negative than the measured ones.", "threshold_shift_of_all_cells_V": {"mean": -0.305, "standard_error": 0.062, "cells": 126, "mean_from_the_stack_with_no_layer": -0.036}, "r2SCAN": {"vacuum_step_hafnia_less_silica_eV": -1.131, "slab_gap_eV": 4.165, "highest_filled_state_shares": {"O": 0.95, "Si": 0.0, "Hf": 0.05, "Ge": 0.0, "Th": 0.0}, "lowest_empty_state_shares": {"O": 0.49, "Si": 0.0, "Hf": 0.43, "Ge": 0.01, "Th": 0.06}, "threshold_shift_V": -0.099, "largest_force_left_eV_per_angstrom": 0.096, "dopants": {"Ge": {"effective_coordination_number": 3.92, "oxygen_bond_angstrom": 1.753, "share_of_its_oxygens_on_Si": 0.0, "share_of_its_oxygens_on_Hf": 0.5}, "Th": {"effective_coordination_number": 5.0, "oxygen_bond_angstrom": 2.305, "share_of_its_oxygens_on_Si": 0.22, "share_of_its_oxygens_on_Hf": 0.48}}, "Si_O_Si_bridges": 44, "oxygens_on_one_Si": 8, "O_O_bonds": 0}, "structure_from_the_learned_potentials": {"cell_angstrom": [10.5, 10.5, 30.0], "elements": "O Si O O Si Si O O O O O Si O Si O Si O O Si O O O O Si Si O Si O Si O Si O O O Si Si O O Si O O O Si O Si O Si Si Si O O O Si Si O O O Si O O O O O O O Si O O O O O O O O O Hf Hf O O O O O O O O Hf O O O O O O O Hf O O O O O O Hf Hf O O O O Hf O Hf Hf O O O Hf Hf O O O O Hf O O O Hf O Hf O O O Hf Hf Hf O Hf O Hf O Hf Hf Hf Hf O O Hf O O O Ge O O Th O Th Ge Th O O O O O O O O Th O Th Th O", "tags": "100000110010011000101101101111001010101110010001001100001110001000001010212211122222122112221212211112211111122111121221112122222222221111221111111111111111111111111111", "positions_angstrom": [[8.835, 9.378, 9.776], [5.124, 1.172, 6.376], [5.323, 3.706, 8.714], [8.865, 1.651, 6.079], [7.66, 2.62, 6.598], [10.136, 1.412, 7.049], [9.017, 0.259, 18.691], [3.827, 0.429, 10.432], [8.237, 4.099, 6.346], [4.528, 6.225, 8.72], [5.044, 9.196, 12.092], [8.641, 9.618, 8.206], [7.549, 8.554, 5.354], [7.33, 2.175, 14.389], [6.549, 5.387, 16.358], [0.167, 6.698, 8.74], [8.772, 8.165, 7.504], [3.753, 8.69, 9.181], [2.885, 9.982, 9.51], [9.89, 0.076, 7.928], [9.613, 4.123, 10.383], [5.279, 3.712, 12.383], [0.75, 8.021, 7.944], [1.267, 9.565, 11.946], [4.085, 0.02, 11.969], [2.434, 0.303, 8.24], [6.545, 8.816, 11.43], [7.469, 7.906, 12.354], [2.174, 3.615, 11.067], [3.261, 4.237, 10.043], [5.025, 7.752, 8.765], [9.002, 6.321, 5.536], [6.197, 1.951, 10.456], [10.246, 2.674, 8.078], [8.93, 0.014, 10.945], [6.013, 2.256, 8.911], [2.585, 10.329, 12.602], [3.163, 4.462, 7.317], [10.164, 2.725, 9.742], [2.751, 2.809, 12.311], [7.478, 0.568, 14.687], [3.552, 1.296, 5.996], [1.809, 5.321, 7.015], [7.401, 10.28, 11.488], [9.44, 5.14, 6.564], [1.423, 5.681, 8.568], [2.34, 0.419, 6.63], [10.269, 5.363, 11.274], [8.935, 7.883, 5.896], [7.305, 10.165, 7.482], [1.581, 9.526, 10.362], [3.6, 8.905, 14.925], [4.047, 4.688, 8.709], [1.264, 8.144, 6.395], [5.156, 1.198, 8.014], [0.493, 4.634, 6.294], [6.143, 8.148, 9.946], [6.058, 2.388, 11.985], [9.282, 1.479, 10.359], [9.471, 5.82, 8.041], [0.996, 1.225, 6.224], [10.416, 8.448, 5.491], [9.576, 5.759, 12.659], [2.024, 6.709, 6.148], [6.22, 2.295, 5.886], [6.49, 9.203, 6.433], [7.465, 2.416, 8.202], [5.609, 8.139, 7.289], [10.316, 6.732, 10.319], [2.268, 9.375, 6.108], [1.193, 2.585, 10.253], [5.518, 10.246, 5.699], [4.299, 4.984, 24.596], [0.53, 2.221, 16.205], [6.784, 10.233, 22.828], [8.259, 3.233, 24.215], [9.302, 6.767, 20.61], [5.467, 8.066, 20.922], [1.458, 10.334, 18.612], [1.534, 3.23, 22.829], [4.302, 8.482, 24.592], [6.781, 3.234, 22.832], [9.506, 3.242, 22.628], [4.302, 1.483, 24.593], [0.094, 5.023, 20.945], [5.669, 4.984, 23.122], [4.259, 10.235, 22.635], [0.34, 3.206, 19.15], [5.218, 4.957, 20.972], [1.534, 6.73, 22.831], [1.859, 1.478, 24.643], [9.554, 1.485, 24.581], [9.766, 9.477, 15.226], [0.42, 4.98, 23.114], [3.502, 1.589, 15.367], [7.113, 8.484, 24.643], [1.858, 4.978, 24.644], [2.972, 1.785, 20.798], [8.12, 5.13, 20.366], [5.52, 2.937, 19.131], [8.783, 10.298, 20.624], [0.424, 8.479, 23.112], [4.255, 6.735, 22.637], [7.95, 1.689, 20.839], [0.74, 6.595, 14.903], [6.587, 10.332, 19.944], [6.3, 8.52, 19.211], [8.56, 2.843, 15.213], [4.033, 2.957, 13.848], [0.424, 1.479, 23.111], [7.114, 1.482, 24.642], [2.917, 4.199, 14.862], [8.631, 6.591, 15.283], [1.358, 8.541, 19.396], [2.348, 2.901, 16.424], [1.859, 8.481, 24.643], [7.437, 7.35, 17.915], [6.783, 6.733, 22.833], [1.536, 10.231, 22.826], [9.29, 3.248, 20.486], [2.856, 2.701, 18.367], [6.536, 8.41, 15.384], [9.552, 4.986, 24.588], [6.917, 1.5, 18.923], [9.554, 8.482, 24.583], [8.26, 6.731, 24.216], [4.254, 3.238, 22.637], [9.507, 6.734, 22.627], [7.112, 4.983, 24.646], [3.004, 3.229, 24.221], [8.26, 10.232, 24.213], [5.671, 1.482, 23.121], [9.51, 10.234, 22.627], [3.006, 10.229, 24.219], [4.838, 8.994, 17.66], [3.954, 3.419, 20.294], [10.486, 8.677, 20.945], [0.961, 5.118, 18.807], [3.006, 6.729, 24.221], [5.672, 8.484, 23.12], [1.53, 1.561, 19.522], [4.98, 6.659, 18.764], [9.397, 5.087, 17.664], [4.002, 6.66, 20.622], [1.458, 4.719, 16.955], [1.302, 4.891, 11.619], [10.146, 10.077, 12.014], [7.168, 7.011, 16.157], [4.988, 1.188, 12.696], [4.037, 6.497, 16.034], [6.946, 4.911, 18.439], [2.721, 8.155, 20.664], [9.4, 7.892, 13.599], [3.979, 7.442, 17.446], [9.216, 0.654, 16.337], [7.473, 2.345, 12.76], [2.756, 5.043, 19.922], [2.354, 7.345, 18.055], [8.056, 8.328, 20.334], [0.02, 1.4, 20.938], [6.714, 0.634, 17.172], [5.852, 2.586, 14.869], [0.073, 6.938, 19.07], [2.734, 7.013, 14.324], [8.196, 3.013, 18.649], [5.275, 10.303, 15.543], [9.985, 4.72, 15.67], [1.183, 8.183, 12.765]]}, "structure_after_r2SCAN": {"cell_angstrom": [10.5, 10.5, 30.0], "elements": "O Si O O Si Si O O O O O Si O Si O Si O O Si O O O O Si Si O Si O Si O Si O O O Si Si O O Si O O O Si O Si O Si Si Si O O O Si Si O O O Si O O O O O O O Si O O O O O O O O O Hf Hf O O O O O O O O Hf O O O O O O O Hf O O O O O O Hf Hf O O O O Hf O Hf Hf O O O Hf Hf O O O O Hf O O O Hf O Hf O O O Hf Hf Hf O Hf O Hf O Hf Hf Hf Hf O O Hf O O O Ge O O Th O Th Ge Th O O O O O O O O Th O Th Th O", "tags": "100000110010011000101101101111001010101110010001001100001110001000001010212211122222122112221212211112211111122111121221112122222222221111221111111111111111111111111111", "positions_angstrom": [[8.828, 9.368, 9.773], [5.124, 1.172, 6.376], [5.323, 3.706, 8.714], [8.865, 1.651, 6.079], [7.66, 2.62, 6.598], [10.136, 1.412, 7.049], [8.478, -0.02, 18.682], [3.767, 0.432, 10.421], [8.237, 4.099, 6.346], [4.528, 6.225, 8.72], [4.997, 9.204, 12.076], [8.641, 9.618, 8.206], [7.549, 8.554, 5.354], [7.06, 2.055, 14.443], [6.297, 5.213, 16.071], [0.167, 6.698, 8.74], [8.772, 8.165, 7.504], [3.753, 8.69, 9.181], [2.852, 9.957, 9.505], [9.89, 0.076, 7.928], [9.567, 4.108, 10.355], [5.115, 3.712, 12.438], [0.75, 8.021, 7.944], [1.213, 9.508, 11.935], [4.014, 0.003, 11.945], [2.434, 0.303, 8.24], [6.497, 8.809, 11.432], [7.368, 7.861, 12.358], [2.128, 3.618, 11.035], [3.246, 4.25, 10.045], [5.025, 7.752, 8.765], [9.002, 6.321, 5.536], [6.141, 1.982, 10.475], [10.246, 2.674, 8.078], [8.899, 0.001, 10.942], [6.013, 2.256, 8.911], [2.524, 10.286, 12.587], [3.163, 4.462, 7.317], [10.131, 2.711, 9.734], [2.635, 2.784, 12.287], [7.192, 0.457, 14.731], [3.552, 1.296, 5.996], [1.809, 5.321, 7.015], [7.372, 10.257, 11.48], [9.44, 5.14, 6.564], [1.423, 5.681, 8.568], [2.34, 0.419, 6.63], [10.2, 5.344, 11.256], [8.935, 7.883, 5.896], [7.305, 10.165, 7.482], [1.552, 9.469, 10.352], [3.261, 8.653, 14.916], [4.047, 4.688, 8.709], [1.264, 8.144, 6.395], [5.156, 1.198, 8.014], [0.493, 4.634, 6.294], [6.13, 8.155, 9.94], [5.91, 2.411, 12.006], [9.254, 1.467, 10.36], [9.471, 5.82, 8.041], [0.996, 1.225, 6.224], [10.416, 8.448, 5.491], [9.457, 5.682, 12.627], [2.024, 6.709, 6.148], [6.22, 2.295, 5.886], [6.49, 9.203, 6.433], [7.465, 2.416, 8.202], [5.609, 8.139, 7.289], [10.286, 6.722, 10.314], [2.268, 9.375, 6.108], [1.167, 2.594, 10.209], [5.518, 10.246, 5.699], [3.564, 4.744, 24.58], [0.22, 1.956, 16.11], [6.048, 9.992, 22.812], [7.523, 2.993, 24.199], [8.723, 6.513, 20.567], [4.802, 7.866, 20.911], [0.832, 10.149, 18.579], [0.798, 2.99, 22.813], [3.566, 8.242, 24.576], [6.045, 2.994, 22.817], [8.771, 3.001, 22.612], [3.566, 1.243, 24.577], [-0.578, 4.752, 20.931], [4.933, 4.744, 23.107], [3.524, 9.995, 22.62], [-0.273, 2.936, 19.112], [4.534, 4.726, 20.988], [0.798, 6.49, 22.816], [1.124, 1.238, 24.627], [8.818, 1.245, 24.565], [9.504, 9.374, 15.253], [-0.315, 4.74, 23.098], [3.214, 1.485, 15.319], [6.378, 8.244, 24.628], [1.123, 4.737, 24.628], [2.426, 1.569, 20.74], [7.504, 4.923, 20.16], [4.955, 2.776, 19.032], [8.163, 10.018, 20.576], [-0.312, 8.239, 23.096], [3.52, 6.495, 22.621], [7.332, 1.446, 20.788], [0.462, 6.47, 14.813], [6.012, 10.074, 19.881], [5.718, 8.246, 19.211], [8.271, 2.712, 15.298], [3.836, 2.892, 13.888], [-0.312, 1.239, 23.096], [6.379, 1.242, 24.627], [2.602, 4.08, 14.837], [8.378, 6.604, 15.268], [0.741, 8.311, 19.302], [1.962, 2.726, 16.368], [1.124, 8.241, 24.627], [6.896, 7.113, 17.834], [6.047, 6.492, 22.817], [0.801, 9.99, 22.81], [8.659, 2.991, 20.446], [2.278, 2.51, 18.34], [6.146, 8.266, 15.305], [8.817, 4.745, 24.573], [6.303, 1.285, 18.905], [8.818, 8.241, 24.568], [7.524, 6.491, 24.2], [3.518, 2.998, 22.622], [8.771, 6.494, 22.611], [6.376, 4.742, 24.63], [2.269, 2.989, 24.206], [7.524, 9.991, 24.197], [4.936, 1.242, 23.105], [8.774, 9.993, 22.611], [2.271, 9.989, 24.203], [4.386, 8.822, 17.595], [3.359, 3.224, 20.193], [9.839, 8.44, 20.899], [0.331, 4.816, 18.705], [2.27, 6.489, 24.206], [4.936, 8.243, 23.105], [0.943, 1.337, 19.53], [4.405, 6.469, 18.742], [8.94, 4.834, 17.532], [3.382, 6.432, 20.584], [0.977, 4.515, 16.875], [1.249, 4.896, 11.598], [10.112, 10.061, 12.009], [6.825, 6.888, 16.048], [4.859, 1.186, 12.687], [3.669, 6.248, 16.07], [6.489, 4.662, 18.175], [2.045, 7.878, 20.596], [9.3, 7.865, 13.605], [3.475, 7.304, 17.392], [8.889, 0.524, 16.408], [7.292, 2.304, 12.836], [2.14, 4.84, 19.812], [1.817, 7.349, 17.871], [7.436, 8.04, 20.299], [-0.589, 1.185, 20.928], [6.194, 0.466, 17.141], [5.604, 2.534, 14.915], [-0.463, 6.66, 19.047], [2.502, 6.747, 14.255], [7.643, 2.739, 18.575], [4.886, 10.103, 15.512], [9.612, 4.655, 15.498], [1.091, 8.118, 12.728]]}, "run_times": ["melt and quench of 2 cells with the learned potential PET-MAD, 64 runs (168 atoms): 3,576 to 6,918 s each on 4 vCPUs (AMD EPYC, Intel Xeon).", "r²SCAN relaxation, 127 runs (168 atoms): 183 to 1,219 s each on 16 vCPUs (AMD EPYC, Intel Xeon).", "HSE06 single point, 4 runs (168 atoms): 518 to 1,259 s each on 16 vCPUs (AMD EPYC, Intel Xeon)."]}